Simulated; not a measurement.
{"formula": "Li3Y2PuTe6", "space_group": "C2/m", "property": "orbital make-up of the electronic states", "method": {"name": "r²SCAN+rVV10, with Löwdin's projections of the states", "program": "our DFT code", "known_error": "In our tests on 61 crystals, our DFT code and VASP agreed within 0.05 eV on a centre and 1 point on a share nine times in ten, but another choice of orbitals often changes a share by 10 to 60% of itself, and typically moves a centre by 0.1 eV, or by 0.3 for an early metal's d and 0.7 for a metal's p."}, "notes": ["Our DFT code projects the states on free atoms' orbitals, made orthogonal by Löwdin's method, and our own script averages over energy, so counts and shares are approximate.", "A shell's centre is the mean energy of the middle 80% of its filled states, over all its element's atoms, and its marks are the means around their 10% and 90% points. Its count includes its share of the bonds, so a formally empty shell has one too.", "Energies are from the valence-band top, and states are counted down to −12 eV, or −17 for Y 4d, Pu 6d, Te 5s and Te 5p. A shell may have gaps between its marks, so its centre is a mean and needn't be a level. Weight in a distant band can pull a mark far out, and the centre too.", "In reality the 5f states of Pu are much changed by spin–orbit coupling and by correlation, which are left out, so their figures are only a rough guide.", "The shares of the highest filled and the lowest empty state are means over any states that are degenerate with them. Those within 0.3 eV can differ, since a flatter band nearby can outweigh that state.", "The rest of the states lies in shells that aren't named, such as most elements' outer s, or in no orbital, as between the atoms. Most metals' empty p shells aren't projected on, so their neighbours' counts and shares take in part of that weight.", "The d shells of Y and Pu are wide enough to take in part of the neighbours' states, so their weight in the filled states can be too high.", "These states are calculated without spin–orbit coupling, which would split Te 5p.", "The remaining notes are on the crystal's structure and ground state.", "A partly filled 5f shell has several states in r²SCAN, and a calculation can end in one that is up to 0.1 eV per atom above the lowest, with another gap and another ranking of the magnetic orders.", "With moments on an open 5f shell, the gap in r²SCAN+rVV10 was typically one to two thirds of HSE06's in our tests, both without spin–orbit coupling, which may narrow them.", "r²SCAN+rVV10 can choose the wrong magnetic order, or give one to a crystal that really has none."], "caution": "The crystal's structure or ground state is in some doubt; see the notes after the results.", "structure": {"cell": {"a": 7.562, "b": 13.067, "c": 7.436, "beta": 109.61}, "sites": [["Li", "2a", 0, 0, 0], ["Li", "4g", 0, 0.3332, 0], ["Y", "4h", 0, 0.1667, 0.5], ["Pu", "2d", 0, 0.5, 0.5], ["Te", "4i", 0.2461, 0, 0.757], ["Te", "8j", 0.2459, 0.1692, 0.2438]], "relaxed_in": "r²SCAN+rVV10", "starting_structure": "a calculated one from the Alexandria database"}, "values": {"filled_shells": {"Y 4d": {"electrons_per_atom": 1.8, "centre_eV": null, "lower_mark_eV": null, "upper_mark_eV": -1.2}, "Pu 6d": {"electrons_per_atom": 2.2, "centre_eV": null, "lower_mark_eV": null, "upper_mark_eV": -1.4}, "Pu 5f": {"electrons_per_atom": 5.4, "centre_eV": -0.7, "lower_mark_eV": -1.7, "upper_mark_eV": -0.2}, "Te 5s": {"electrons_per_atom": 1.7, "centre_eV": -10.53, "lower_mark_eV": -10.9, "upper_mark_eV": -9.5}, "Te 5p": {"electrons_per_atom": 4.7, "centre_eV": -2.12, "lower_mark_eV": -3.4, "upper_mark_eV": -0.9}}, "shares_within_0.3_eV_of_the_valence_band_top_percent": {"Pu 5f": 80, "Te 5p": 18, "Y 4d": 1, "the rest": 1}, "shares_within_0.3_eV_of_the_conduction_band_bottom_percent": {"Pu 5f": 85, "Te 5p": 9, "Y 4d": 4, "the rest": 1}, "shares_of_the_highest_filled_state_percent": {"Te 5p": 75, "Pu 5f": 22, "Y 4d": 1, "the rest": 2}, "shares_of_the_lowest_empty_state_percent": {"Pu 5f": 89, "Te 5p": 5, "Y 4d": 5, "the rest": 1}}, "ground_state": {"method": "r²SCAN+rVV10", "program": "our DFT code", "energy_above_hull_meV_per_atom": 2, "magnetic_order": "antiferromagnetic", "kind_of_order_is_decided_in_this_method": false}, "notes_on_the_results": {"notes": ["Part of Y 4d lies far down, among the s bands, which pull its lower mark down to −8.8 eV, and can pull its centre too, which comes out at −2.73 eV, so neither is given as a value.", "Part of Pu 6d lies far down, among the s bands, which pull its lower mark down to −10.6 eV, and can pull its centre too, which comes out at −3.69 eV, so neither is given as a value.", "The remaining notes are on the crystal's structure and ground state.", "The ground state's moments on plutonium are the spins alone, without the orbital moments that spin–orbit coupling brings. The real moments on plutonium, and their order, may be quite different, or they may vanish.", "The magnetic order is undecided, since the lowest states are too close to rank with confidence.", "The gap depends on the order: in r²SCAN+rVV10 and on the same k-points, another state, with a net moment of 5.0 μB per formula unit, has a gap that is 0.18 eV narrower."]}, "run_times": {"this_property": ["Our DFT code, r²SCAN+rVV10 single point with density of states (24 atoms, 36 k-points, 288-point k-mesh for the density of states, spin-polarised): 2.3 min on 16 vCPUs (AMD EPYC)."]}}